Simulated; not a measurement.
{"material": "amorphous SiO₂/largely crystalline HfO₂ with an oxide layer of 50% Mg and 50% Tm, at 3.6×10¹⁴ cations/cm²", "family": "thinner and thicker dipole layers between amorphous silica and largely crystalline hafnia", "design": {"dopant": "Mg", "codopant": "Tm", "share": 50, "cations": 4}, "added_cations_1e14_per_cm2": {"Mg": 1.81, "Tm": 1.81}, "method": "Learned potentials made this structure. NEP89 quenched the two films, and PET-MAD relaxed them, and then, with every mass set to 25 u, melted the middle of the stack at 5000 K, held it at 3200 K for 4.5 ps, cooled it to 1400 K in 9 ps and then to 100 K, and relaxed it. r²SCAN in our DFT code at 500 eV (PAW, Γ point, dipole correction) then relaxed it for up to 12 steps, towards 0.12 eV/Å. Atoms tagged 0 stayed where the potentials put them, and those tagged 2 moved as one body. The undoped stacks' and crystalline oxides' values were calculated beforehand in our DFT code, with the same PAW files. A threshold shift is the vacuum step of a blank, which is the same stack with a layer of HfO₂, less this stack's. The learned potential is poor for open 4f shells, so it melted Lu in place of Tm, and only the DFT relaxation tells the two apart. There Tm is trivalent, with its 4f electrons held in the core, so their levels are left out of the gap. The blank's layer has as many cations as this one. What HSE06 adds to the blank is taken from a blank with eight. No cell was tested for whether bonds still join the silica to the hafnia.", "check_against_measurements": "At this dose the method failed its check. With La, Al and Y, mean shifts from the blank were 0.165 V off, where predicting no shift gives 0.166, though the three came out in the measured order. From the stack with no layer, which wasn't the check's zero, they were 0.05 V off. The measured values were interpolated or scaled from other doses, and the other elements and quantities are unchecked at this one. Measured with Mg alone, in other stacks: −0.2 V (Ritzenthaler et al., ICICDT 2015) and −0.5 V (Sato et al., VLSI Symposium 2008), both at unknown doses. No measured shift was compared for Tm.", "limits": "There is no silicon channel, gate metal or fixed charge, and the layer was put at the interface by hand. The potentials have no explicit long-range electrostatics. PET-MAD's energies favour large dipoles more than r²SCAN's do, so it probably exaggerates differences between layers. The slab's free faces can set its gap. The melt's height is fixed by an assumed volume for each oxide, which the added thickness mostly repeats.", "note": "This is one small glass. Its step scatters from glass to glass by 0.6 to 1.2 V, depending on the layer, so only the mean of many is a prediction. A state's shares are as our DFT code divides it among the atoms, and another division would give other shares.", "caution": "Some of these results are doubtful; see the notes after them.", "zero_of_the_shifts": "The blank only adds HfO₂ to HfO₂, which should shift nothing, yet its vacuum step lies 0.21 ± 0.05 V from that of the stack with no layer, for an unknown cause. So the zero of these shifts is unsure by about that much, and those from the blank were mostly more negative than the measured ones.", "threshold_shift_of_all_cells_V": {"mean": -0.26, "standard_error": 0.084, "cells": 127, "mean_from_the_stack_with_no_layer": -0.047}, "r2SCAN": {"vacuum_step_hafnia_less_silica_eV": 0.168, "slab_gap_eV": 3.548, "highest_filled_state_shares": {"Si": 0.0, "O": 0.95, "Hf": 0.05, "Tm": 0.0, "Mg": 0.0}, "lowest_empty_state_shares": {"Si": 0.08, "O": 0.55, "Hf": 0.33, "Tm": 0.01, "Mg": 0.03}, "threshold_shift_V": -1.4, "largest_force_left_eV_per_angstrom": 0.046, "dopants": {"Mg": {"effective_coordination_number": 3.85, "oxygen_bond_angstrom": 2.001, "share_of_its_oxygens_on_Si": 0.62, "share_of_its_oxygens_on_Hf": 0.75}, "Tm": {"effective_coordination_number": 5.32, "oxygen_bond_angstrom": 2.206, "share_of_its_oxygens_on_Si": 0.36, "share_of_its_oxygens_on_Hf": 0.82}}, "Si_O_Si_bridges": 39, "oxygens_on_one_Si": 18, "O_O_bonds": 0}, "structure_from_the_learned_potentials": {"cell_angstrom": [10.5, 10.5, 28.0], "elements": "Si Si O O Si O Si O Si Si O O O O O O Si O O Si O O Si O O O O O Si O O O O Si O O Si Si O O Si O Si Si O O Si Si O O O O O O Si O O O O O O O Si O O Si O Si Si O O Si O O O Hf Hf O Hf Hf O Hf Hf O O O O O O Hf O O O O O O O O O Hf Hf O O O Hf Hf O O O Hf O O O O Hf O Hf O O Hf Hf O Hf Hf Hf Hf O O O O O Hf O Hf O O O O O Hf O O O Hf O Tm O O O Mg Mg O Tm", "tags": "101011110001111000100001101100000001100111100011101010011100011000010001112212221112122122111221222121121112122221211122121121211122221121211122111111111", "positions_angstrom": [[0.745, 2.836, 12.119], [3.743, 7.962, 6.435], [8.514, 1.715, 14.61], [6.683, 7.696, 8.33], [7.635, 4.938, 14.057], [1.236, 7.689, 9.846], [5.756, 9.787, 12.65], [2.716, 5.618, 9.496], [7.82, 4.75, 7.488], [2.595, 2.684, 7.764], [5.491, 1.182, 6.601], [0.262, 1.012, 16.344], [4.96, 6.304, 12.963], [6.663, 8.392, 12.741], [5.599, 10.074, 11.038], [7.615, 5.301, 9.006], [2.109, 6.927, 8.744], [10.08, 1.79, 8.601], [6.182, 6.838, 10.707], [6.416, 6.373, 9.214], [4.412, 10.348, 8.563], [3.906, 3.559, 8.083], [4.159, 0.345, 7.027], [6.459, 0.541, 13.413], [7.581, 5.904, 12.676], [9.396, 4.462, 7.324], [5.729, 4.173, 16.803], [4.455, 9.471, 13.564], [6.806, 7.455, 6.718], [1.114, 6.364, 7.612], [6.284, 1.548, 9.098], [2.072, 2.208, 9.2], [2.573, 7.153, 5.583], [4.028, 4.717, 9.204], [5.128, 5.672, 8.551], [0.431, 1.536, 11.184], [10.428, 8.678, 9.719], [6.64, 1.864, 7.532], [7.368, 5.939, 6.462], [2.269, 3.297, 11.76], [2.488, 3.488, 16.24], [9.237, 4.592, 14.047], [7.409, 0.589, 14.772], [9.496, 8.738, 6.79], [3.752, 9.564, 6.135], [1.523, 3.654, 7.091], [3.968, 8.71, 14.961], [0.732, 1.278, 9.616], [4.505, 4.174, 10.638], [0.493, 5.216, 5.395], [6.688, 3.727, 14.162], [6.892, 3.44, 7.255], [0.898, 3.79, 16.278], [9.544, 8.254, 8.351], [1.056, 6.641, 6.02], [8.236, 9.687, 14.548], [9.672, 8.416, 11.14], [0.649, 10.148, 9.519], [3.296, 7.754, 7.999], [2.926, 1.389, 6.874], [8.011, 1.134, 7.135], [3.301, 4.628, 15.336], [3.876, 3.055, 11.637], [10.473, 7.84, 5.838], [5.292, 7.533, 6.102], [9.605, 1.288, 7.107], [10.063, 10.273, 6.725], [5.125, 0.656, 9.876], [0.107, 3.94, 6.387], [7.954, 8.522, 6.248], [10.096, 2.412, 5.998], [6.285, 6.855, 12.287], [6.096, 5.783, 18.892], [8.58, 9.741, 18.428], [1.989, 4.084, 20.788], [8.709, 0.583, 22.17], [9.754, 3.05, 15.271], [4.707, 7.588, 20.595], [3.462, 0.585, 22.18], [6.123, 2.334, 21.069], [1.306, 6.115, 13.384], [1.56, 0.66, 14.962], [3.241, 5.512, 13.586], [9.96, 4.087, 20.584], [8.627, 1.755, 18.213], [9.959, 0.586, 20.588], [4.758, 2.338, 22.546], [2.74, 9.631, 15.53], [4.708, 0.589, 20.592], [0.876, 5.835, 21.07], [9.811, 8.001, 16.507], [3.024, 3.463, 17.738], [6.655, 0.634, 16.205], [9.957, 7.586, 20.585], [1.988, 7.587, 20.79], [3.106, 7.434, 14.373], [10.006, 2.338, 22.544], [7.566, 9.336, 22.594], [7.566, 5.831, 22.599], [5.158, 7.833, 18.14], [6.123, 9.335, 21.072], [5.119, 8.274, 16.004], [7.402, 6.04, 15.263], [2.316, 2.335, 22.605], [9.286, 7.863, 18.544], [10.214, 0.611, 18.394], [0.877, 5.915, 19.0], [2.317, 9.336, 22.604], [0.598, 9.06, 18.826], [3.461, 7.585, 22.181], [7.238, 0.585, 20.778], [4.708, 4.092, 20.594], [1.988, 0.585, 20.791], [3.494, 8.791, 18.252], [0.875, 2.335, 21.073], [2.951, 2.121, 15.459], [8.157, 7.94, 15.5], [3.747, 6.155, 18.281], [10.007, 9.331, 22.544], [8.712, 7.581, 22.171], [7.355, 5.355, 17.298], [7.565, 2.332, 22.593], [6.933, 0.722, 18.243], [4.663, 4.211, 18.5], [0.874, 9.334, 21.073], [1.014, 7.733, 14.827], [7.238, 4.085, 20.779], [4.249, 3.552, 13.126], [5.905, 2.363, 18.911], [9.565, 7.446, 13.975], [7.235, 7.583, 20.786], [3.461, 4.085, 22.18], [10.007, 5.832, 22.541], [8.711, 4.082, 22.169], [6.068, 9.447, 18.933], [0.68, 9.61, 13.936], [4.758, 5.836, 22.556], [8.836, 5.844, 18.564], [2.315, 5.836, 22.6], [2.138, 7.385, 18.331], [0.685, 2.264, 18.976], [7.35, 7.518, 17.332], [4.76, 9.338, 22.55], [6.121, 5.833, 21.077], [4.256, 1.64, 10.901], [10.288, 4.168, 18.397], [8.776, 3.989, 16.725], [1.614, 7.018, 16.506], [10.332, 4.066, 11.714], [5.036, 3.359, 15.01], [9.51, 9.218, 12.957], [0.68, 2.29, 13.698], [9.935, 5.971, 12.342]]}, "structure_after_r2SCAN": {"cell_angstrom": [10.5, 10.5, 28.0], "elements": "Si Si O O Si O Si O Si Si O O O O O O Si O O Si O O Si O O O O O Si O O O O Si O O Si Si O O Si O Si Si O O Si Si O O O O O O Si O O O O O O O Si O O Si O Si Si O O Si O O O Hf Hf O Hf Hf O Hf Hf O O O O O O Hf O O O O O O O O O Hf Hf O O O Hf Hf O O O Hf O O O O Hf O Hf O O Hf Hf O Hf Hf Hf Hf O O O O O Hf O Hf O O O O O Hf O O O Hf O Tm O O O Mg Mg O Tm", "tags": "101011110001111000100001101100000001100111100011101010011100011000010001112212221112122122111221222121121112122221211122121121211122221121211122111111111", "positions_angstrom": [[0.876, 2.885, 11.976], [3.743, 7.962, 6.435], [8.751, 1.844, 14.342], [6.683, 7.696, 8.33], [7.923, 4.989, 13.827], [1.225, 7.678, 9.844], [5.956, 9.826, 12.531], [2.72, 5.622, 9.502], [7.82, 4.75, 7.488], [2.595, 2.684, 7.764], [5.491, 1.182, 6.601], [0.518, 1.118, 16.069], [5.268, 6.247, 13.004], [6.834, 8.42, 12.7], [5.748, 10.026, 10.92], [7.615, 5.301, 9.006], [2.109, 6.927, 8.744], [10.08, 1.79, 8.601], [6.166, 6.897, 10.679], [6.416, 6.373, 9.214], [4.412, 10.348, 8.563], [3.906, 3.559, 8.083], [4.159, 0.345, 7.027], [6.702, 0.605, 13.188], [7.848, 5.966, 12.447], [9.396, 4.462, 7.324], [6.054, 4.313, 16.547], [4.624, 9.62, 13.411], [6.806, 7.455, 6.718], [1.114, 6.364, 7.612], [6.284, 1.548, 9.098], [2.072, 2.208, 9.2], [2.573, 7.153, 5.583], [4.028, 4.717, 9.204], [5.128, 5.672, 8.551], [0.458, 1.523, 11.149], [10.461, 8.724, 9.665], [6.64, 1.864, 7.532], [7.368, 5.939, 6.462], [2.403, 3.263, 11.602], [2.776, 3.528, 16.082], [9.52, 4.651, 13.831], [7.661, 0.715, 14.533], [9.496, 8.738, 6.79], [3.752, 9.564, 6.135], [1.523, 3.654, 7.091], [4.19, 8.804, 14.792], [0.753, 1.272, 9.589], [4.608, 4.153, 10.579], [0.493, 5.216, 5.395], [6.945, 3.798, 13.889], [6.892, 3.44, 7.255], [1.193, 3.851, 16.086], [9.544, 8.254, 8.351], [1.056, 6.641, 6.02], [8.512, 9.828, 14.342], [9.691, 8.541, 11.053], [0.738, 10.15, 9.412], [3.296, 7.754, 7.999], [2.926, 1.389, 6.874], [8.011, 1.134, 7.135], [3.576, 4.707, 15.226], [3.997, 3.031, 11.587], [10.473, 7.84, 5.838], [5.292, 7.533, 6.102], [9.605, 1.288, 7.107], [10.063, 10.273, 6.725], [5.168, 0.622, 9.858], [0.107, 3.94, 6.387], [7.954, 8.522, 6.248], [10.096, 2.412, 5.998], [6.493, 6.883, 12.234], [6.434, 5.92, 18.632], [8.907, 9.875, 18.191], [2.366, 4.234, 20.5], [9.086, 0.733, 21.882], [10.02, 3.1, 15.105], [5.084, 7.739, 20.306], [3.839, 0.735, 21.891], [6.5, 2.484, 20.781], [1.554, 6.183, 13.197], [1.842, 0.748, 14.736], [3.47, 5.586, 13.507], [10.336, 4.237, 20.295], [8.964, 1.875, 17.859], [10.335, 0.736, 20.299], [5.135, 2.488, 22.258], [2.941, 9.681, 15.381], [5.085, 0.739, 20.303], [1.252, 5.985, 20.781], [10.107, 8.157, 16.21], [3.356, 3.513, 17.561], [6.899, 0.778, 15.955], [10.334, 7.736, 20.296], [2.365, 7.737, 20.501], [3.352, 7.536, 14.158], [10.383, 2.488, 22.255], [7.943, 9.486, 22.305], [7.942, 5.981, 22.31], [5.49, 7.962, 17.912], [6.5, 9.485, 20.783], [5.399, 8.373, 15.756], [7.706, 6.124, 15.006], [2.692, 2.485, 22.317], [9.623, 8.015, 18.277], [10.544, 0.746, 18.135], [1.227, 6.053, 18.725], [2.693, 9.486, 22.316], [0.946, 9.19, 18.517], [3.837, 7.735, 21.893], [7.614, 0.735, 20.49], [5.085, 4.242, 20.306], [2.365, 0.735, 20.503], [3.833, 8.917, 17.976], [1.252, 2.485, 20.785], [3.224, 2.171, 15.285], [8.424, 8.051, 15.233], [4.077, 6.28, 18.012], [10.384, 9.481, 22.256], [9.089, 7.732, 21.882], [7.676, 5.5, 17.048], [7.942, 2.483, 22.304], [7.257, 0.862, 17.983], [4.991, 4.35, 18.239], [1.251, 9.484, 20.784], [1.25, 7.846, 14.621], [7.615, 4.235, 20.491], [4.383, 3.542, 13.05], [6.278, 2.522, 18.631], [9.824, 7.564, 13.73], [7.612, 7.733, 20.498], [3.837, 4.235, 21.892], [10.384, 5.982, 22.252], [9.088, 4.232, 21.88], [6.412, 9.582, 18.651], [0.981, 9.722, 13.675], [5.134, 5.986, 22.267], [9.174, 6.008, 18.287], [2.692, 5.986, 22.312], [2.47, 7.514, 18.048], [1.012, 2.396, 18.686], [7.659, 7.652, 17.06], [5.136, 9.488, 22.262], [6.498, 5.983, 20.789], [4.327, 1.583, 10.896], [10.62, 4.322, 18.127], [9.069, 4.132, 16.488], [1.89, 7.075, 16.255], [10.518, 4.122, 11.487], [5.344, 3.457, 14.84], [9.774, 9.397, 12.802], [0.905, 2.389, 13.55], [10.192, 6.064, 12.146]]}, "notes_on_the_results": {"known_limit": "Where our DFT code holds a lanthanide's 4f shell in the core, it uses pslibrary's PAW files with an added f projector. That projector was set by agreement with VASP, so a repeat in VASP isn't wholly independent. "}, "run_times": ["melt and quench of 2 cells with the learned potential PET-MAD, 64 runs (153 atoms): 1,889 to 3,567 s each on 4 vCPUs (AMD EPYC, Intel Xeon).", "r²SCAN relaxation in our DFT code, 128 runs (153 atoms): 100 to 646 s each on 16 vCPUs (AMD EPYC, Intel Xeon).", "HSE06 single point in our DFT code, 4 runs (153 atoms): 414 to 759 s each on 16 vCPUs (AMD EPYC)."]}